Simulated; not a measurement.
{"formula": "ZnSb2O6", "space_group": "P4_2/mnm", "property": "relaxed structure and ground state", "method": {"name": "optB86b-vdW", "program": "VASP 6.6.1", "in_general": "The crystal is relaxed with density functional theory in VASP, a plane-wave PAW code, using optB86b-vdW, a nonlocal van der Waals functional, with spin. DFT starts from a learned potential's guess (PET-MAD or PET-OMat) where that lies near the starting structure, and from the starting structure too where the guess goes far. A few collinear magnetic orders are tried wherever a moment survives, and the relaxation keeps the starting symmetry unless such an order lowers it. All this is at 0 K, for perfectly ordered crystals, without zero-point energy, spin–orbit coupling or a Hubbard U. VASP gives the energies, forces and stresses, and our own optimiser moves the atoms and the cell, with the stress corrected for the finite cutoff."}, "structure": {"cell": {"a": 4.714, "c": 9.394}, "sites": [["Zn", "2a", 0, 0, 0], ["Sb", "4e", 0, 0, 0.3324], ["O", "4f", 0.3101, 0.3101, 0], ["O", "8j", 0.3019, 0.3019, 0.3279]], "relaxed_in": "optB86b-vdW", "starting_structure": "a measured one from the Crystallography Open Database", "before_relaxation": {"space_group": "P4_2/mnm", "cell": {"a": 4.664, "c": 9.263}, "sites": [["Zn", "2a", 0, 0, 0], ["Sb", "4e", 0, 0, 0.3322], ["O", "4f", 0.315, 0.315, 0], ["O", "8j", 0.304, 0.304, 0.325]]}}, "values": {"volume_Å3_per_atom": 11.6, "density_g_per_cm3": 6.44, "formation_energy_eV_per_atom": -1.521, "band_gap_eV": 0.72, "least_direct_gap_eV": 0.72, "magnetic_order": "none"}, "measured": ["Measured at an unlisted temperature: a = 4.664 Å and c = 9.263 Å (Ercit et al., The Canadian Mineralogist, 2002; COD 9004697). The relaxed volume is 3.6% larger. In the measured cell, the relaxed fractional coordinates put every atom within 0.04 Å of its measured place."], "notes_on_the_results": {"notes": ["Relaxed ZnSb₂O₆: space group P4_2/mnm, 18 atoms in the primitive cell, 11.60 Å³ per atom, 6.44 g/cm³", "Neighbours: Zn has 6 O (2 at 2.07 and 4 at 2.09 Å) [ZnO₆ octahedron, angles 79 to 101°]. Sb has 6 O (2 at 2.00, 2 at 2.01 and 2 at 2.02 Å) [SbO₆ octahedron, angles 78 to 100°]. O1 has 2 Sb at 2.02 Å and 1 Zn at 2.07 Å. O2 has 2 Sb at 2.00 and 2.01 Å and 1 Zn at 2.09 Å. The shortest Zn–Sb distance is 3.12 Å and Sb–Sb 3.15 Å.", "Formation energy: −1.521 eV per atom, from hcp Zn (space group P6_3/mmc), rhombohedral Sb (space group R-3m) and O₂ molecules.", "Magnetism: no moments survive from a start with parallel spins.", "Band gap (optB86b-vdW): 0.72 eV, direct, at Γ."]}, "run_times": {"this_calculation": ["VASP, optB86b-vdW single point, 3 runs (18 atoms): from 77 s (128 k-points) to 4.5 min (100 k-points) on 32 vCPUs (AMD EPYC), summing to 7.5 min.", "The learned potential PET-OMat, finite-difference Hessian to precondition DFT's relaxation (18 atoms): 9 s on 4 vCPUs (Intel Xeon).", "VASP, optB86b-vdW relaxation (18 atoms, 75 k-points, 3 steps): 2.4 min on 32 vCPUs (AMD EPYC).", "VASP, optB86b-vdW single point with band energies (18 atoms, 100 k-points, bands at 87 k-points): 3.6 min on 32 vCPUs (AMD EPYC).", "Together these used 7.2 vCPU-hours."]}}